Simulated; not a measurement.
{"formula": "C18H22Cl4N6O4Pt", "space_group": "P-1", "property": "refractive index and optical absorption", "method": {"name": "r²SCAN+rVV10 by independent particles, moved to HSE06's gap, without excitons, local fields, phonons or spin–orbit coupling", "program": "dft", "known_error": "In our tests on three crystals of molecules or rare-gas atoms the refractive index was 6 to 9% too high, partly because their relaxed cells are denser than the measured ones."}, "notes": ["If p, d or f levels of Pt form a band edge, spin–orbit coupling mixes them, which can brighten a weak or forbidden transition, though not one that parity forbids, and can shrink the spread between polarisations.", "If this gap lies between the filled and the empty d levels of Pt, excitations within that shell can absorb light far below it.", "The onsets rest on HSE06's gap, which is too narrow in such crystals, and leave out excitons, which lower a real edge and so take back much of that error, or reverse it. In our two tests, that gap lay 0.3 and 0.4 eV above the measured edge of absorption.", "Coordinates of k are in the reciprocal axes of the conventional cell.", "The remaining notes are on the crystal's structure and ground state.", "In a crystal of molecules, the gap in r²SCAN+rVV10 was typically 35 to 45% narrower than by G₀W₀ in our tests."], "structure": {"cell": {"a": 6.445, "b": 7.915, "c": 11.905, "alpha": 73.51, "beta": 82.39, "gamma": 76.73}, "sites": [["Pt", "1a", 0, 0, 0], ["C", "2i", 0.1946, 0.7121, 0.6831], ["C", "2i", 0.2037, 0.8467, 0.5786], ["C", "2i", 0.2104, 0.535, 0.6807], ["C", "2i", 0.2265, 0.8059, 0.471], ["C", "2i", 0.2343, 0.4988, 0.5718], ["C", "2i", 0.2409, 0.6305, 0.4663], ["C", "2i", 0.3172, 0.8227, 0.8286], ["C", "2i", 0.3538, 0.4109, 0.1811], ["C", "2i", 0.4576, 0.2117, 0.2236], ["O", "2i", 0.2643, 0.2814, 0.4729], ["O", "2i", 0.2921, 0.1944, 0.6609], ["N", "2i", 0.1709, 0.7573, 0.7922], ["N", "2i", 0.2646, 0.3118, 0.5685], ["N", "2i", 0.2735, 0.9023, 0.9132], ["H", "2i", 0.0289, 0.7559, 0.8411], ["H", "2i", 0.1952, 0.9832, 0.5823], ["H", "2i", 0.1918, 0.4366, 0.2215], ["H", "2i", 0.2072, 0.4275, 0.7607], ["H", "2i", 0.2335, 0.9112, 0.3902], ["H", "2i", 0.2594, 0.5952, 0.3837], ["H", "2i", 0.3449, 0.4525, 0.086], ["H", "2i", 0.3695, 0.1269, 0.1989], ["H", "2i", 0.4033, 0.9338, 0.9357], ["H", "2i", 0.442, 0.497, 0.2041], ["H", "2i", 0.4576, 0.1716, 0.3191], ["Cl", "2i", 0.145, 0.2537, 0.9759], ["Cl", "2i", 0.1734, 0.8672, 0.1728]], "relaxed_in": "r²SCAN+rVV10", "starting_structure": "a measured one from the Crystallography Open Database"}, "values": {"refractive_index_at_long_wavelengths": 1.83, "electronic_permittivity": 3.36, "refractive_index_at_589_nm": 1.89, "refractive_index_at_589_nm_by_polarisation": {"nearly perpendicular to the bc plane": 1.68, "at 49° from b": 1.94, "at 32° from c": 2.03}, "birefringence_at_long_wavelengths": 0.306, "birefringence_at_589_nm": 0.351, "abbe_number": 19, "onset_of_direct_absorption_at_1_per_μm_eV": 3.31, "onset_above_band_gap_eV": 0.06, "onset_of_direct_absorption_at_10_per_μm_eV": 4.27, "direct_absorption_at_589_nm_per_μm": 0, "efficiency_of_an_ideal_solar_cell_0.5_μm_thick_by_direct_absorption_percent": 1.6}, "ground_state": {"method": "r²SCAN+rVV10", "program": "dft", "energy_above_hull_meV_per_atom": 342, "magnetic_order": "none"}, "notes_on_the_results": {"notes": ["Every transition is moved up by 1.05 eV, which makes the least direct gap 3.26 eV, as in HSE06. That is also its band gap.", "The transition across r²SCAN+rVV10's least direct gap, at the zone-boundary point k = (0, 0.5, 0), is forbidden or nearly so: its Kane energy 2|p|²/m is under 0.01 eV. The first transition at that point whose mean Kane energy is 1 eV or more lies 1.53 eV higher.", "Some polarisation reaches 1 per μm at 3.28 eV, and at 4.06 eV all of them do, a spread of 0.78 eV. The first polarisation lies nearly perpendicular to the ab plane and the last at 14° from a, 83° apart. In between, the strongest absorption falls back to 0.11 per μm, at 3.55 eV.", "Up to 10 eV, the mean ε₂, smoothed by 0.1 eV, has peaks of 2.8 at 4.6 eV, 5.2 at 5.9 eV, 3.7 at 6.9 eV and 1.2 at 8.7 eV."]}, "run_times": {"this_property": ["HSE06 single point with band energies (55 atoms, 18 k-points, bands at 8 k-points): 50 s on 32 vCPUs (Intel Xeon).", "r²SCAN+rVV10 single point with independent-particle optics (55 atoms, 32 k-points, 237 bands, k·p interpolation between the k-points): 37 s on 16 vCPUs (AMD EPYC).", "r²SCAN+rVV10 single point with independent-particle optics (55 atoms, 32 k-points, 1 k-point for the optics, 77 empty bands): 47 s on 16 vCPUs (Intel Xeon).", "Together these used 49 vCPU-minutes."]}}